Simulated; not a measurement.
{"formula": "KCuCl3", "space_group": "P2_1/c", "property": "effective masses", "method": {"name": "r²SCAN+rVV10 without spin–orbit coupling or phonons, as the bare bands' conductivity masses, averaged over each edge's carriers at 300 K", "program": "The DFT code and BoltzTraP2 26.3.1"}, "notes": ["A carrier's mass is the harmonic mean over directions.", "The distance to the next band is the least at one k-point, among the states within 0.1 eV of the edge.", "The moments are held in their order, which a real crystal may have lost at 300 K. Another order, even of nearly the same energy, can halve or double a heavy mass.", "Values are capped at 50 mₑ. A heavier mass is only rough, and the interpolation's noise can make it far too light.", "Coordinates of k are in the reciprocal axes of the conventional cell.", "The remaining notes are on the crystal's structure and ground state.", "Without a U, the gap in r²SCAN+rVV10 of a compound with moments on an open d shell can be several times too narrow.", "r²SCAN+rVV10 can choose the wrong magnetic order, or give one to a crystal that really has none."], "caution": "Some of these results are doubtful; see the notes after them.", "values": {"electron_mass_mₑ": 7.1, "electron_masses_by_direction_mₑ": {"at 8° from the normal to the ab plane": 2.5, "along b": 37, "at 8° from a": "over 50"}, "electron_density_of_states_mass_mₑ": 14, "effective_density_of_conduction_states_at_300_K_per_cm3": 1.4e+21, "conduction_bottom_at": "Γ", "distance_to_the_next_conduction_band_of_its_spin_eV": 0.0, "hole_mass_mₑ": 11, "hole_masses_by_direction_mₑ": {"at 6° from the normal to the ab plane": 4.7, "along b": 23, "at 6° from a": "over 50"}, "hole_density_of_states_mass_mₑ": 14, "effective_density_of_valence_states_at_300_K_per_cm3": 1.3e+21, "valence_top_at": "zone-boundary point k = (0, 0, 0.5)", "distance_to_the_next_valence_band_of_its_spin_eV": 0.0}, "structure": {"cell": {"a": 3.902, "b": 12.196, "c": 10.529, "beta": 76.25}, "sites": [["K", "4e", 0.4972, 0.1647, -0.0064], ["Cu", "4e", 0.222, 0.0508, 0.6361], ["Cl", "4e", -0.1476, 0.1962, 0.6767], ["Cl", "4e", 0.1, 0.4984, 0.3459], ["Cl", "4e", 0.3613, 0.0878, 0.4164]], "relaxed_in": "r²SCAN+rVV10", "starting_structure": "a calculated one from the Materials Project"}, "ground_state": {"method": "r²SCAN+rVV10", "program": "dft", "energy_above_hull_meV_per_atom": 22, "magnetic_order": "antiferromagnetic"}, "notes_on_the_results": {"notes": ["Electrons, whose edge lies at Γ: 2.54 mₑ at 8° from the normal to the ab plane, 36.8 along b and 240 at 8° from a, with a harmonic mean of 7.06. Their density-of-states mass, with all bands and valleys, is 14.4 mₑ. At the edge's own wavevector, the next band of its spin lies 0.04 eV higher. Among the states within 0.1 eV of the edge, that vertical distance falls to zero.", "Holes, whose edge lies at the zone-boundary point k = (0, 0, 0.5): 4.65 mₑ at 6° from the normal to the ab plane, 23.3 along b and 62 at 6° from a, with a harmonic mean of 10.9. Their density-of-states mass, with all bands and valleys, is 13.6 mₑ. At the edge's own wavevector, the next band of its spin lies 0.03 eV lower. Among the states within 0.1 eV of the edge, that vertical distance falls to zero.", "The gap of these bands, 1.27 eV, is well under HSE06's, 2.93, but HSE06 can overstate the gaps of such compounds, so either may be the nearer.", "The remaining notes are on the crystal's structure and ground state.", "The crystal's relaxation moved far from the starting structure.", "The crystal lies 22 meV per atom above another structure of this formula, a measured one (COD 1528208) in space group P2_1/c too but with its atoms arranged differently."], "on_the_method": {"known_error": "We have no test on magnets or on bands as narrow as its electrons' and holes', whose masses depend strongly on the functional, and whose real carriers often hop as small polarons."}}, "run_times": {"this_property": ["r²SCAN+rVV10 single point with band energies, 6 runs (20 atoms, 84 k-points, spin-polarised): from 35 s (bands at 1 k-point) to 2.7 min (bands at 320 k-points) on 16 vCPUs, summing to 8.8 min.", "BoltzTraP2, band interpolation and Boltzmann transport (20 atoms, 12 bands, 289 irreducible k-points): 4 s on 4 vCPUs (AMD EPYC).", "Together these used 2.4 vCPU-hours."]}}